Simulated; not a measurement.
{"formula": "LiPa2TaO8", "space_group": "Cmmm", "property": "band gap", "method": {"name": "HSE06, without phonons or spin–orbit coupling, but for the values that name the coupling", "program": "dft", "known_error": "In our three tests on gaps that end in an empty f level, HSE06 without spin–orbit coupling lay 0 to 1.1 eV above the measured optical gap."}, "notes": ["The change that spin–orbit coupling makes to the gap is from HSE06 made self-consistent with it.", "Coordinates of k are in the reciprocal axes of the conventional cell.", "The remaining notes are on the crystal's structure and ground state.", "Few compounds of Pa have been made, so a missing competing phase is likelier than usual."], "values": {"band_gap_eV": 4.49, "gap_type": "indirect", "valence_top_at": "zone-boundary point k = (0, 1, 0.5)", "conduction_bottom_at": "zone-boundary point k = (0, 1, 0)", "least_direct_gap_eV": 4.59, "least_direct_gap_at": "zone-boundary point k = (0, 1, 0.5)", "band_gap_with_spin_orbit_eV": 4.35, "least_direct_gap_with_spin_orbit_eV": 4.39}, "structure": {"cell": {"a": 6.671, "b": 6.897, "c": 7.09}, "sites": [["Li", "2a", 0, 0, 0], ["Pa", "4l", 0, 0.5, 0.2443], ["Ta", "2d", 0, 0, 0.5], ["O", "4g", 0.3073, 0, 0], ["O", "4h", 0.298, 0, 0.5], ["O", "8n", 0, 0.1936, 0.2921]], "relaxed_in": "r²SCAN", "starting_structure": "a calculated one from the Alexandria database"}, "ground_state": {"method": "r²SCAN", "program": "dft", "energy_above_hull_meV_per_atom": 99, "band_gap_eV": 3.2, "band_gap_with_spin_orbit_eV": 3.01, "magnetic_order": "none"}, "run_times": {"this_property": ["HSE06 single point with band energies, 2 runs (12 atoms, 32 k-points): 27 s (bands at 1 k-point) and 28 s (bands at 3 k-points) on 16 vCPUs (Intel Xeon).", "HSE06+SOC single point with band energies (12 atoms, 32 k-points, bands at 1 k-point): 2.6 min on 16 vCPUs (Intel Xeon).", "Together these used 57 vCPU-minutes."]}}